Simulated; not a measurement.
{"formula": "TcCl4", "space_group": "Pbca", "property": "magnetic ground state among collinear orders", "method": {"name": "r²SCAN+rVV10", "program": "dft", "known_error": "On insulators without a U in our tests, it told rightly whether a magnet has a net moment or is an antiferromagnet in 124 of 135, missed measured ordered moments by 0.4 μB on average, and gave an order to 9 of 22 that really have none. Its competing phases and elements may have used any of our builds. Put on one zero, their energies agreed within 0.13 meV per atom in nine of ten, but about one magnetic run in fifty ended in another state."}, "notes": ["The moments are spins alone, and a site's is that within a sphere whose radius is about 0.4 of its atom's shortest bond. That holds only a third to three quarters of a 4d or 5d ion's spin.", "A label such as Cl1 counts that element's sites, in the structure's order.", "Without a U, the gap in r²SCAN+rVV10 of a compound with moments on an open d shell can be several times too narrow."], "caution": "Some of these results are doubtful; see the notes after them.", "structure": {"cell": {"a": 6.022, "b": 11.542, "c": 13.978}, "sites": [["Tc", "8c", 0.0962, 0.1284, 0.1782], ["Cl", "8c", 0.0544, 0.7482, 0.4303], ["Cl", "8c", 0.0778, 0.7444, 0.1917], ["Cl", "8c", 0.2294, 0.5122, 0.3084], ["Cl", "8c", 0.2468, 0.0088, 0.0695]], "relaxed_in": "r²SCAN+rVV10", "starting_structure": "a measured one from the Crystallography Open Database"}, "values": {"magnetic_order": "antiferromagnetic", "kind_of_order_is_decided_in_this_method": true, "net_moment_μB_per_formula_unit": 0.0, "site_moments_μB": {"Tc": [1.85, -1.85], "Cl1": [0.14, -0.14], "Cl2": [0.03, -0.03], "Cl3": [0.03, -0.03], "Cl4": [0.14, -0.14]}, "list_of_orders": [{"order": "the ground state's order (spins opposed in half of the Tc–Tc pairs at 3.62 Å, all at 5.93 Å, all at 6.03 Å and half at 6.06 Å)", "energy_meV_per_magnetic_atom": -7.3}, {"order": "spins opposed in half of the Tc–Tc pairs at 3.62 Å, half at 5.93 Å, all at 6.03 Å and all at 6.06 Å", "energy_meV_per_magnetic_atom": -7.2}, {"order": "spins opposed in none of the Tc–Tc pairs at 3.62 Å, all at 5.93 Å, none at 6.03 Å and all at 6.06 Å", "energy_meV_per_magnetic_atom": -7.0}, {"order": "spins opposed in none of the Tc–Tc pairs at 3.62 Å, none at 5.93 Å, none at 6.03 Å and all at 6.06 Å", "energy_meV_per_magnetic_atom": -6.3}, {"order": "parallel spins", "energy_meV_per_magnetic_atom": 0}, {"order": "spins opposed in all of the Tc–Tc pairs at 3.62 Å, all at 5.93 Å, none at 6.03 Å and none at 6.06 Å", "energy_meV_per_magnetic_atom": 0.1}]}, "ground_state": {"method": "r²SCAN+rVV10", "program": "dft", "energy_above_hull_meV_per_atom": 0}, "notes_on_the_results": {"notes": ["By their coarse meshes of k-points, the list's energies can be several meV off.", "Spins are opposed in half of the Tc–Tc pairs at 3.62 Å.", "This is the lowest state found from 31 collinear starts. The list's distances and energies, per Tc, are from rougher runs with fewer k-points, on the structure relaxed from parallel spins. With the two compared states relaxed and with the full k-points, this state lies 7.6 meV per Tc below parallel spins. The list leaves out further states, from −5.8 up."]}}